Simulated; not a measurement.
{"formula": "CaY3Mg2", "space_group": "P4/mmm", "property": "electric field gradients and quadrupole couplings", "method": {"name": "r²SCAN", "program": "dft", "known_error": "In our tests on 74 crystals, none a known magnet or with a U, 83 quadrupole couplings lay typically 10% from the measured ones, but small ones can be far off, and in four salts with nearly degenerate d orbitals Fe's Mössbauer splittings were mostly 1.6 to 3 times too large."}, "notes": ["The gradients are those of the magnetic state, whose order, uneven filling of the orbitals or slight distortion can give a site a gradient or an asymmetry that the structure's symmetry forbids."], "caution": "Some of these results are doubtful; see the notes after them.", "structure": {"cell": {"a": 3.81, "c": 12.831}, "sites": [["Ca", "1a", 0, 0, 0], ["Y", "1d", 0.5, 0.5, 0.5], ["Y", "2h", 0.5, 0.5, 0.2091], ["Mg", "2g", 0, 0, 0.3542]], "relaxed_in": "r²SCAN", "starting_structure": "a calculated one from the Alexandria database"}, "values": {"sites": null}, "ground_state": {"method": "r²SCAN", "program": "dft", "energy_above_hull_meV_per_atom": 52, "magnetic_order": "antiferromagnetic", "kind_of_order_is_decided_in_this_method": false}, "notes_on_the_results": {"notes": ["The gradients are for atoms at rest. Vzz is the tensor's principal value of largest size, in 10²¹ V/m², and η its asymmetry. C_Q is the size of eQVzz/h, for ²⁵Mg, which has spin 5/2 and Q = +199 mb (Stone, IAEA, INDC(NDS)-0833, 2021). A site's number counts its element's sites in the structure's order. None is given as a value, since a gradient at Mg didn't settle.", "The gradient at Mg didn't settle, since its Vzz of about +0.28 changes by 0.08 on a coarser mesh of k-points.", "Vzz at other sites: Ca −1.12, Y1 +0.67, Y2 +0.80 (with η = 0.98, so of unsure sign). Vzz at Y2 is unsure, since it changes much with the k-points.", "At another element's site that isn't called unsure, a coarser mesh of k-points may change the gradient by up to a quarter, or by 0.04 × 10²¹ V/m² where it is small.", "The remaining notes are on the crystal's structure and ground state.", "The magnetic order is undecided, since the lowest states are too close to rank with confidence. DFT often gives a metal weak moments that the real one lacks, so this one's may not be real.", "In its magnetic order, a distortion strains the crystal by up to 0.5%, which is averaged out in the structure that is given."]}, "run_times": {"this_property": ["r²SCAN single point with electric field gradients, 2 runs (12 atoms, spin-polarised): 2.6 min (240 k-points) and 5.4 min (520 k-points) on 16 vCPUs (AMD EPYC)."]}}